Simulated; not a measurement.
{"formula": "Nb3Rh2Pd", "space_group": "P4/mmm", "property": "electric field gradients and quadrupole couplings", "method": {"name": "r²SCAN", "program": "our DFT code", "known_error": "In our tests on 74 crystals, 83 quadrupole couplings of various elements lay typically 10% from the measured ones, and within 25% four times in five, though small ones can be far off."}, "notes": ["The gradients are for atoms at rest. Vzz is the tensor's principal value of largest size. A coupling is the size of eQVzz/h, for the isotope's tabulated quadrupole moment Q (Stone, IAEA, INDC(NDS)-0833, 2021). A site's number counts its element's sites in the structure's order.", "The gradient at Pd is what is left of large parts that cancel. In our repeats of gradients over 0.3 × 10²¹ V/m² that passed our other checks, our DFT code's and VASP's sizes differed by over a quarter at 3 of 36 sites of Pd and 12 of 55 of Pt."], "caution": "Some of these results are doubtful; see the notes after them.", "structure": {"cell": {"a": 2.827, "c": 11.854}, "sites": [["Nb", "1a", 0, 0, 0], ["Nb", "2g", 0, 0, 0.3262], ["Rh", "2h", 0.5, 0.5, 0.165], ["Pd", "1d", 0.5, 0.5, 0.5]], "relaxed_in": "r²SCAN", "starting_structure": "a calculated one from the Alexandria database"}, "values": {"sites": {"Nb1": {"Vzz_1e21_V_per_m2": -2.68, "asymmetry": 0.0, "Vzz_axis": "along c", "isotope": "93Nb", "quadrupole_coupling_size_MHz": 20.8, "highest_NQR_line_MHz": 3.46}, "Nb2": {"Vzz_1e21_V_per_m2": -0.72, "asymmetry": 0.0, "Vzz_axis": "along c", "isotope": "93Nb", "quadrupole_coupling_size_MHz": 5.53, "highest_NQR_line_MHz": 0.922}, "Rh": {"Vzz_1e21_V_per_m2": 2.76, "asymmetry": 0.0}, "Pd": {"Vzz_1e21_V_per_m2": -1.41, "asymmetry": 0.0, "isotope": "105Pd", "quadrupole_coupling_size_MHz": 22.5, "highest_NQR_line_MHz": 6.76}}}, "ground_state": {"method": "r²SCAN", "program": "our DFT code", "energy_above_hull_meV_per_atom": 20, "magnetic_order": "none"}, "notes_on_the_results": {"notes": ["By Löwdin's projections, Nb1's d orbitals hold 4.24 electrons, and dxy + dx²−y² − (dxz + dyz)/2 − dz² is +0.15, with z along the axis of Vzz; Nb2's d orbitals hold 4.26 electrons, and dxy + dx²−y² − (dxz + dyz)/2 − dz² is +0.23, with z along the axis of Vzz. These counts move charge from anions to cations, so they compare only between sites with like neighbours, and to about 0.03 electron. A positive imbalance makes Vzz more positive, but uneven p orbitals, which aren't counted, often outweigh it.", "At Rh and Pd, a coarser mesh of k-points may change the gradient by up to a quarter, or by 0.04 × 10²¹ V/m² where it is small."]}, "run_times": {"this_property": ["Our DFT code, r²SCAN single point with electric field gradients (6 atoms, 4,232 k-points): 12 s on 16 vCPUs (AMD EPYC).", "Our DFT code, r²SCAN single point with electric field gradients (6 atoms, 1,936 k-points): 18 s on 4 vCPUs (AMD EPYC).", "Our DFT code, r²SCAN single point (6 atoms, 864 k-points): 15 s on 4 vCPUs (AMD EPYC).", "Together these used 5.4 vCPU-minutes."]}}